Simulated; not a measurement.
{"material": "amorphous SiO₂/largely crystalline HfO₂ with an oxide layer of 75% Lu and 25% Sn", "family": "dipole layers between amorphous silica and largely crystalline hafnia", "design": {"dopant": "Sn", "codopant": "Lu", "share": 75}, "added_cations_1e14_per_cm2": {"Lu": 5.44, "Sn": 1.81}, "method": "Learned potentials made this structure. NEP89 quenched the two films, and PET-MAD relaxed them, and then, with every mass set to 25 u, melted the middle of the stack at 5000 K, held it at 3200 K for 4.5 ps, cooled it to 1400 K in 9 ps and then to 100 K, and relaxed it. r²SCAN at 500 eV (PAW, Γ point, dipole correction) then relaxed it for up to 12 steps, towards 0.12 eV/Å. Atoms tagged 0 stayed where the potentials put them, and those tagged 2 moved as one body. The undoped stacks' and crystalline oxides' values were calculated beforehand in the DFT code, with the same PAW files. A threshold shift is the vacuum step of a blank, which is the same stack with a layer of HfO₂, less this stack's.", "check_against_measurements": "This method missed its check: for six elements, differences between mean shifts were 0.32 V off, where 0.25 was allowed and predicting no change gives 0.44. That supports a large change's direction, and not its size. The other quantities are unchecked. No measured shift was compared for Lu. No measured shift was compared for Sn.", "limits": "There is no silicon channel, gate metal or fixed charge, and the layer was put at the interface by hand. The potentials have no explicit long-range electrostatics. PET-MAD's energies favour large dipoles more than r²SCAN's do, so it probably exaggerates differences between layers. The slab's free faces can set its gap. The melt's height is fixed by an assumed volume for each oxide, which the added thickness mostly repeats.", "note": "This is one small glass. Its step scatters from glass to glass by 0.6 to 1.2 V, depending on the layer, so only the mean of many is a prediction. A state's shares are as the DFT code divides it among the atoms, and another division would give other shares.", "zero_of_the_shifts": "The blank only adds HfO₂ to HfO₂, which should shift nothing, yet its vacuum step lies 0.26 ± 0.05 V from that of the stack with no layer, for an unknown cause. So the zero of these shifts is unsure by about that much, and those from the blank were mostly more negative than the measured ones.", "threshold_shift_of_all_cells_V": {"mean": -0.332, "standard_error": 0.072, "cells": 120, "mean_from_the_stack_with_no_layer": -0.061}, "left_out_of_the_mean_because": "the gap was under 0.2 eV", "r2SCAN": {"vacuum_step_hafnia_less_silica_eV": -1.389, "slab_gap_eV": 0.022, "highest_filled_state_shares": {"O": 0.96, "Si": 0.0, "Hf": 0.03, "Lu": 0.0, "Sn": 0.0}, "lowest_empty_state_shares": {"O": 0.91, "Si": 0.01, "Hf": 0.03, "Lu": 0.03, "Sn": 0.03}, "threshold_shift_V": 0.641, "largest_force_left_eV_per_angstrom": 0.117, "dopants": {"Lu": {"effective_coordination_number": 5.28, "oxygen_bond_angstrom": 2.22, "share_of_its_oxygens_on_Si": 0.57, "share_of_its_oxygens_on_Hf": 0.5}, "Sn": {"effective_coordination_number": 3.86, "oxygen_bond_angstrom": 2.051, "share_of_its_oxygens_on_Si": 0.75, "share_of_its_oxygens_on_Hf": 0.25}}, "Si_O_Si_bridges": 36, "oxygens_on_one_Si": 24, "O_O_bonds": 0}, "structure_from_the_learned_potentials": {"cell_angstrom": [10.5, 10.5, 29.0], "elements": "O Si Si O Si Si O O O O O O O O Si Si O Si O O Si O Si O O O O O O O O O Si Si Si Si O Si O O O O O O O O O Si Si Si O O Si O Si Si Si O O Si O Si O O O O O O O O Si O O O O Hf O Hf Hf O O Hf O O Hf O O O O O O O O O Hf O O O O Hf Hf O Hf Hf Hf O O Hf O Hf O O Hf Hf Hf O Hf O Hf Hf O Hf O O O O O O O O O O O O Hf O O Hf O O Hf Hf O O O O O O Lu Lu Lu Lu O O O Lu O Lu O Sn O O O O Sn", "tags": "001111010100100111101010100001111000001110011111100001000101111000001001212112212111211222221112121212211222212222211212111111122121111222211212111111111111111111111", "positions_angstrom": [[3.792, 8.636, 7.679], [7.759, 6.128, 5.946], [8.144, 10.093, 10.563], [7.342, 8.766, 11.153], [0.086, 8.65, 9.111], [1.287, 8.212, 12.036], [2.529, 9.743, 5.75], [3.899, 5.005, 9.832], [0.84, 8.974, 7.553], [9.748, 7.246, 9.073], [9.82, 1.981, 8.081], [0.315, 0.647, 6.061], [1.136, 8.415, 10.377], [5.934, 2.507, 5.655], [5.158, 8.145, 8.42], [7.661, 10.108, 14.783], [5.418, 7.555, 12.386], [3.109, 1.363, 9.057], [1.16, 4.735, 10.504], [5.305, 6.587, 8.038], [0.036, 9.845, 14.097], [7.894, 6.068, 7.557], [3.015, 4.158, 15.268], [7.062, 10.428, 5.61], [6.417, 3.022, 9.792], [6.581, 5.103, 5.498], [7.075, 1.338, 7.807], [5.059, 8.904, 5.372], [7.426, 7.683, 5.537], [5.02, 8.464, 9.95], [0.629, 6.828, 12.652], [6.833, 0.426, 10.021], [7.454, 4.038, 10.564], [0.003, 4.905, 6.084], [1.467, 10.311, 6.834], [2.9, 5.617, 5.879], [6.392, 8.9, 7.677], [5.436, 4.038, 5.963], [2.44, 2.884, 9.315], [3.698, 8.049, 15.533], [2.424, 5.281, 14.24], [0.161, 3.307, 5.931], [8.515, 2.015, 5.758], [1.759, 3.053, 15.447], [2.67, 8.207, 12.924], [8.836, 0.417, 11.722], [2.958, 0.622, 10.441], [10.328, 6.962, 17.571], [6.154, 1.558, 9.074], [7.073, 1.446, 6.189], [10.377, 5.223, 7.683], [4.625, 1.343, 8.387], [3.629, 8.592, 6.043], [8.698, 4.69, 9.564], [6.535, 8.962, 6.038], [9.963, 1.967, 6.461], [4.356, 5.309, 8.302], [0.625, 9.662, 12.561], [9.2, 5.596, 5.363], [2.671, 4.095, 10.415], [5.021, 10.122, 12.051], [5.656, 8.83, 11.4], [9.371, 9.697, 9.509], [1.372, 5.433, 5.411], [4.016, 4.548, 5.292], [2.956, 5.472, 7.504], [5.168, 4.098, 7.578], [2.117, 0.875, 7.908], [10.45, 1.114, 17.363], [3.246, 7.139, 5.471], [9.157, 5.873, 8.536], [6.787, 5.238, 11.333], [4.382, 7.463, 23.708], [0.722, 6.548, 16.275], [0.884, 10.277, 23.664], [2.447, 7.269, 19.729], [2.463, 8.219, 18.019], [0.884, 3.657, 22.174], [4.384, 8.909, 22.186], [3.226, 5.473, 19.083], [6.136, 5.072, 21.692], [1.586, 4.474, 18.325], [4.914, 0.28, 15.849], [10.479, 0.974, 14.347], [4.383, 3.656, 22.176], [8.3, 3.463, 19.512], [2.494, 2.656, 18.023], [6.136, 10.322, 21.702], [0.883, 5.022, 23.649], [7.881, 10.276, 23.663], [7.886, 5.023, 23.649], [2.634, 5.071, 21.693], [6.255, 4.246, 16.826], [7.828, 8.411, 20.017], [1.247, 9.938, 18.363], [7.881, 2.219, 23.704], [6.261, 5.5, 18.903], [7.881, 7.463, 23.707], [3.336, 0.068, 19.002], [6.133, 6.318, 23.279], [10.217, 2.515, 15.921], [4.382, 2.217, 23.707], [0.884, 8.91, 22.189], [2.816, 1.755, 19.81], [8.134, 9.456, 18.209], [2.634, 2.542, 21.891], [9.634, 7.796, 21.897], [7.883, 8.91, 22.188], [9.632, 10.322, 21.707], [4.698, 4.133, 18.218], [6.133, 7.796, 21.896], [2.633, 10.323, 21.704], [9.633, 6.317, 23.279], [9.632, 1.075, 23.288], [2.633, 6.318, 23.279], [0.911, 0.935, 19.746], [7.986, 4.505, 17.847], [0.883, 2.219, 23.703], [9.828, 2.09, 19.14], [6.133, 1.071, 23.285], [0.996, 3.484, 19.992], [6.185, 7.333, 19.677], [10.284, 3.772, 17.604], [4.323, 3.181, 20.027], [8.839, 6.304, 17.573], [8.31, 2.907, 16.455], [3.05, 0.751, 14.098], [9.632, 2.544, 21.893], [4.387, 10.275, 23.66], [7.761, 10.333, 16.402], [4.384, 5.022, 23.649], [2.866, 3.513, 11.921], [0.679, 6.305, 18.84], [4.845, 2.253, 17.407], [2.039, 7.33, 14.841], [9.634, 5.071, 21.691], [6.132, 2.543, 21.892], [7.882, 3.658, 22.174], [2.634, 7.797, 21.896], [10.037, 8.605, 17.789], [3.299, 1.492, 16.041], [2.633, 1.073, 23.286], [4.354, 8.031, 20.059], [0.883, 7.463, 23.708], [9.851, 3.53, 14.009], [2.323, 10.471, 16.735], [4.269, 3.198, 14.916], [8.54, 3.123, 11.348], [10.347, 3.035, 9.804], [0.918, 4.617, 12.747], [4.235, 9.268, 17.357], [4.419, 9.498, 13.994], [0.442, 2.331, 11.808], [1.092, 8.747, 20.099], [8.496, 0.594, 19.132], [2.335, 1.359, 12.264], [0.93, 8.952, 15.045], [6.3, 2.297, 15.868], [7.632, 1.218, 14.202], [7.177, 6.702, 12.85], [6.492, 9.139, 14.348], [3.235, 4.815, 16.74], [9.006, 9.371, 14.212], [6.207, 8.557, 18.054], [9.184, 1.942, 12.907]]}, "structure_after_r2SCAN": {"cell_angstrom": [10.5, 10.5, 29.0], "elements": "O Si Si O Si Si O O O O O O O O Si Si O Si O O Si O Si O O O O O O O O O Si Si Si Si O Si O O O O O O O O O Si Si Si O O Si O Si Si Si O O Si O Si O O O O O O O O Si O O O O Hf O Hf Hf O O Hf O O Hf O O O O O O O O O Hf O O O O Hf Hf O Hf Hf Hf O O Hf O Hf O O Hf Hf Hf O Hf O Hf Hf O Hf O O O O O O O O O O O O Hf O O Hf O O Hf Hf O O O O O O Lu Lu Lu Lu O O O Lu O Lu O Sn O O O O Sn", "tags": "001111010100100111101010100001111000001110011111100001000101111000001001212112212111211222221112121212211222212222211212111111122121111222211212111111111111111111111", "positions_angstrom": [[3.792, 8.636, 7.679], [7.759, 6.128, 5.946], [8.234, 10.078, 10.46], [7.457, 8.695, 10.969], [0.129, 8.626, 9.061], [1.49, 8.227, 11.915], [2.529, 9.743, 5.75], [3.958, 5.002, 9.845], [0.84, 8.974, 7.553], [9.768, 7.227, 9.106], [9.82, 1.981, 8.081], [0.315, 0.647, 6.061], [1.227, 8.399, 10.288], [5.934, 2.507, 5.655], [5.158, 8.145, 8.42], [7.957, 10.12, 14.616], [5.592, 7.602, 12.38], [3.123, 1.35, 9.044], [1.26, 4.77, 10.496], [5.305, 6.587, 8.038], [0.319, 9.841, 13.995], [7.894, 6.068, 7.557], [3.394, 4.23, 14.852], [7.062, 10.428, 5.61], [6.396, 3.029, 9.792], [6.581, 5.103, 5.498], [7.075, 1.338, 7.807], [5.059, 8.904, 5.372], [7.426, 7.683, 5.537], [5.013, 8.417, 9.956], [0.826, 6.894, 12.615], [6.923, 0.447, 9.997], [7.472, 4.002, 10.554], [0.003, 4.905, 6.084], [1.467, 10.311, 6.834], [2.9, 5.617, 5.879], [6.392, 8.9, 7.677], [5.436, 4.038, 5.963], [2.486, 2.884, 9.292], [4.077, 8.092, 15.317], [2.803, 5.409, 13.901], [0.161, 3.307, 5.931], [8.515, 2.015, 5.758], [2.075, 3.209, 15.076], [2.913, 8.248, 12.751], [8.963, 0.285, 11.672], [3.013, 0.594, 10.426], [10.734, 7.023, 17.395], [6.161, 1.556, 9.072], [7.073, 1.446, 6.189], [10.377, 5.223, 7.683], [4.625, 1.343, 8.387], [3.629, 8.592, 6.043], [8.693, 4.701, 9.565], [6.535, 8.962, 6.038], [9.963, 1.967, 6.461], [4.356, 5.309, 8.302], [0.893, 9.703, 12.457], [9.2, 5.596, 5.363], [2.742, 4.074, 10.399], [5.293, 10.161, 11.923], [5.809, 8.805, 11.298], [9.44, 9.703, 9.397], [1.372, 5.433, 5.411], [4.016, 4.548, 5.292], [2.956, 5.472, 7.504], [5.168, 4.098, 7.578], [2.117, 0.875, 7.908], [10.88, 1.148, 17.107], [3.246, 7.139, 5.471], [9.157, 5.873, 8.536], [6.856, 5.184, 11.411], [4.916, 7.609, 23.31], [1.215, 6.432, 16.191], [1.418, 10.423, 23.265], [2.917, 7.335, 19.407], [2.882, 8.306, 17.717], [1.418, 3.803, 21.775], [4.918, 9.055, 21.788], [3.65, 5.601, 18.625], [6.67, 5.218, 21.294], [2.002, 4.69, 17.757], [5.316, 0.398, 15.619], [10.777, 0.981, 14.166], [4.917, 3.802, 21.777], [8.754, 3.609, 19.305], [2.845, 2.787, 17.567], [6.67, 10.468, 21.304], [1.417, 5.169, 23.25], [8.415, 10.422, 23.264], [8.42, 5.17, 23.25], [3.168, 5.217, 21.294], [6.713, 4.387, 16.442], [8.356, 8.474, 19.674], [1.627, 10.036, 18.08], [8.415, 2.365, 23.306], [6.723, 5.58, 18.569], [8.415, 7.61, 23.309], [3.689, 0.268, 18.557], [6.666, 6.465, 22.88], [10.559, 2.548, 15.683], [4.915, 2.363, 23.308], [1.418, 9.056, 21.79], [3.183, 2.043, 19.409], [8.598, 9.588, 17.948], [3.168, 2.688, 21.493], [10.168, 7.942, 21.498], [8.417, 9.056, 21.789], [10.166, 10.469, 21.308], [5.159, 4.328, 17.839], [6.666, 7.942, 21.497], [3.167, 10.469, 21.306], [10.167, 6.463, 22.88], [10.166, 1.221, 22.889], [3.167, 6.464, 22.88], [1.356, 1.05, 19.464], [8.417, 4.568, 17.575], [1.417, 2.365, 23.305], [10.267, 2.217, 18.901], [6.667, 1.217, 22.887], [1.576, 3.605, 19.58], [6.695, 7.415, 19.346], [10.652, 3.849, 17.332], [4.777, 3.362, 19.628], [9.255, 6.371, 17.316], [8.688, 2.863, 16.32], [3.296, 0.773, 13.989], [10.166, 2.69, 21.495], [4.921, 10.421, 23.262], [8.125, 10.45, 16.194], [4.918, 5.168, 23.25], [2.921, 3.462, 11.892], [1.084, 6.387, 18.67], [5.264, 2.412, 17.124], [2.417, 7.371, 14.656], [10.168, 5.217, 21.293], [6.665, 2.689, 21.494], [8.416, 3.804, 21.776], [3.168, 7.943, 21.498], [10.467, 8.666, 17.515], [3.711, 1.648, 15.839], [3.167, 1.22, 22.888], [4.85, 8.143, 19.643], [1.417, 7.609, 23.309], [10.025, 3.508, 13.84], [2.782, 10.52, 16.454], [4.626, 3.223, 14.568], [8.569, 3.044, 11.258], [10.414, 3.113, 9.691], [1.078, 4.671, 12.688], [4.697, 9.302, 17.115], [4.709, 9.579, 13.833], [0.508, 2.296, 11.609], [1.565, 8.855, 19.753], [8.943, 0.724, 18.888], [2.327, 1.304, 12.216], [1.237, 8.958, 14.95], [6.714, 2.374, 15.594], [7.876, 1.2, 13.996], [7.356, 6.729, 12.759], [6.779, 9.13, 14.243], [3.672, 4.911, 16.309], [9.299, 9.345, 14.099], [6.707, 8.638, 17.748], [9.35, 1.899, 12.717]]}, "run_times": ["melt and quench of 2 cells with the learned potential PET-MAD, 64 runs (165 atoms): 3,863 to 7,156 s each on 4 vCPUs (AMD EPYC).", "r²SCAN relaxation, 128 runs (165 atoms): 141 to 1,082 s each on 16 vCPUs (AMD EPYC, Intel Xeon).", "HSE06 single point, 4 runs (165 atoms): 471 to 678 s each on 16 vCPUs (AMD EPYC)."]}